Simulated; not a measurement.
{"formula": "Y2ZnO4", "space_group": "C2/m", "property": "point defect", "of": {"defect": "Sm on Y's site", "site": ["Y", "4i", 0.3433, 0, 0.1874]}, "method": {"name": "r²SCAN supercell at one k-point, searched from several starting structures in PBEsol, corrected for its size, and set against HSE06's band edges, with the 4f electrons of Sm held in the core, as many as Sm³⁺ has", "program": "VASP 6.6.1, with our DFT code for the band edges and the permittivity, and pydefect 0.10.1 for the correction", "known_error": "This sort of defect wasn't checked systematically, but donors' levels deeper than 0.1 eV were 0.4 eV from measured ones on average, and anion vacancies' 0.6 eV; any level at which the 4f shell of Sm gains or loses an electron is missing, and so is any charge that needs one; formation energies were 0.5 eV off for Schottky and Frenkel pairs, nearly all in halides, and a like calculation of neutral oxygen vacancies was 0.8 eV off."}, "notes": ["An electron that might trap itself beside it wasn't sought. Only the nearest neighbours are listed, so longer bonds may be left out. HSE06 often makes so wide a gap too narrow, by a few tenths of an eV or, in the widest, by over 2 eV, so levels may lie further from one edge or both than is given, and one just inside the true gap may be missed. The edges' error also passes into the formation energies of charged states, and of those with a shallow or localised carrier.", "The remaining notes are on the crystal's structure and ground state.", "The gap in r²SCAN is typically 20 to 30% too narrow, by our tests."], "caution": "Some of these results are doubtful; see the notes after them.", "structure": {"cell": {"a": 13.357, "b": 3.541, "c": 9.724, "beta": 121.08}, "sites": [["Y", "4i", 0.1132, 0, 0.4517], ["Y", "4i", 0.3433, 0, 0.1874], ["Zn", "4i", 0.349, 0, 0.7898], ["O", "4i", 0.0809, 0, 0.6544], ["O", "4i", 0.2548, 0, 0.3677], ["O", "4i", 0.298, 0, 0.9326], ["O", "4i", 0.4546, 0, 0.7211]], "relaxed_in": "r²SCAN", "starting_structure": "a guess, made by putting other elements into another crystal's structure, and relaxing or resizing it with learned potentials"}, "values": {"host_band_gap_eV": 4.63, "stable_charges": [0], "further_charges_may_be_stable": true, "transition_levels": [], "formation_energy_with_fermi_level_at_valence_band_top_eV": {"0": 0.03}, "formation_energy_with_fermi_level_in_mid_gap_eV": 0.03, "growth_for_these_energies": {"favours_the_defect": "most", "chemical_potentials_from_elements_at_0_K_eV": {"Sm": -7.67, "Y": -8.03}, "in_equilibrium_with": ["the phases into which the crystal would decompose, in its place", "solid Y₂O₃ from the Materials Project", "solid Sm₂O₃ from the Materials Project"]}}, "ground_state": {"method": "r²SCAN", "program": "our DFT code", "energy_above_hull_meV_per_atom": 63, "magnetic_order": "none"}, "notes_on_the_results": {"notes": ["Charges from +2 to −2 were calculated, in a supercell of 70 atoms whose images lie 9.7 Å apart. There, at one mean-value k-point, away from Γ, VASP relaxed 20 defect structures with PBEsol, and then, with r²SCAN, the best at each charge that the defect held. A relaxation stops, often at its first step in the second functional, once it is predicted to gain under 4 meV more in the first or 8 meV in the second, and that gain is counted. One that runs out of steps may have up to 50 meV left. The size correction (after Kumagai and Oba) uses a static permittivity of 11 to 25 by axis. Of two sites it is on the one that is lowest at a charge of 0, by 0.04 eV in PBEsol. Its other charges were started only there, and on another site its levels may differ.", "Aligned by the mean electrostatic potential, HSE06's valence-band top lies 0.76 eV below r²SCAN's, and its conduction-band bottom 0.33 eV above r²SCAN's, whose gap is 3.53 eV with the supercell's settings. Unless it is said below, a deep level stays put while those edges move, so its depth changes by that edge's shift.", "At a charge of 0, it has 7 O at 2.27 to 2.56 Å, where Y had 7 O at 2.22 to 2.57 Å. At a charge of −2, it has 7 O at 2.26 to 2.54 Å, where Y had 7 O at 2.22 to 2.57 Å, and 4 Zn atoms have moved 0.7 to 0.9 Å off their sites. At a charge of +1 the defect has the localised hole. It is shared by two O, which close from 2.64 to 2.32 Å and hold 40% and 33% of its orbital.", "At a charge of +2 it or the atoms near it can rearrange, but the best such structure that was found misses being stable by 0.58 eV where it comes nearest: it has 7 O at 2.23 to 2.55 Å, where Y had 7 O at 2.22 to 2.57 Å, and lies 0.4 Å off the site, and one O atom has moved 0.9 Å off its site, and two O have formed a bond of 1.54 Å.", "These energies put the crystal 63 meV per atom above its competing phases of other formulas, so it is taken as level with them, which narrows the chemical potentials' range or fixes them.", "The following capture's numbers are only for information, and aren't settled, since the energy of one of its two charges isn't. At a charge of +1 the defect can capture an electron from the conduction-band bottom, which frees 3.97 eV. The atoms then move, by 3.0 amu^½ Å in mass-weighted distance, and give 1.35 eV to phonons, so the emission peaks at 2.61 eV. Of that relaxation, 0.34 eV is the correction for the cell's size, mostly for the ions' polarisation beyond it. The motion and its forces are only those within the cell. By the forces that set off that motion, the phonons' mean energy is 54 meV, and so the Huang–Rhys factor is 25. That makes the band 0.64 eV wide at half its height in the cold, and 0.72 eV at 300 K. The two states' parabolas cross 1.3 eV up, which is the classical barrier to capture without light. Any error in HSE06's gap passes into these energies.", "At a charge of −2 at least one starting structure didn't settle, or rearranged the whole cell, and is left out. The 4f electrons of Sm are held in the core, so any band edge, level or trapping that they would bring is left out.", "At a charge of −2, but for the move of the conduction-band bottom to HSE06's, electrons are bound hardly more deeply than in the perfect crystal, if at all, and may lie on the host. So that charge isn't counted. A hole traps itself beside it by 0.66 eV, and in the perfect crystal by 0.57 eV, so the defect hardly binds it, and the energy and levels at a charge of +1 aren't counted. Whether a charge more negative than 0 is stable isn't known, since that turns on an energy that this method can't give.", "These numbers aren't settled, and are only for information. With the Fermi level at the valence-band top, the formation energy came out at −0.06 eV at a charge of +2, −0.63 eV at +1, 4.10 eV at −1 and 7.14 eV at −2. A localised carrier's energy is from an orbital of the distorted cell without it, and moves with its band edge from r²SCAN to HSE06. Counted from the valence-band top, the runs put the level (+1/0) at 0.66 eV and the level (0/−2) at 3.55 eV.", "O₂ is taken as no richer than at 1000 K and 1 bar, and all else is at 0 K. No growth is in equilibrium with so unstable a crystal. Its own atoms' chemical potentials are on average 0.06 eV higher than those that are used, and one element's may be many times that, which would shift the formation energies, but not the levels."]}, "run_times": {"this_property": ["Our DFT code, r²SCAN single point (14 atoms, 54 k-points): 9 s on 4 vCPUs (Intel Xeon).", "Our DFT code, HSE06 single point with band energies (14 atoms, 36 k-points, bands at 2 k-points): 43 s on 16 vCPUs (Intel Xeon).", "Our DFT code, r²SCAN single point with band energies (14 atoms, 108 k-points, bands at 4 k-points): 16 s on 4 vCPUs (Intel Xeon).", "Our DFT code, r²SCAN DFPT Γ-point phonons, permittivity and Born charges with their ground state (14 atoms, 54 k-points, further k-points of its own for the field's response): 34 s on 16 vCPUs (AMD EPYC).", "pydefect, finite-size charge corrections, 24 runs: 1 to 4 s each on 4 vCPUs, summing to 60 s.", "Its runs, timed or not, include those on the perfect crystal, and any on an element, but not those behind its hull of competing phases."]}}